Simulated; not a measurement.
{"formula": "Ba3SrP2N6", "space_group": "P-3m1", "property": "infrared spectrum", "method": {"name": "r²SCAN, from the harmonic vibrations at Γ and the Born charges", "program": "dft", "known_error": "In our tests of r²SCAN on 200 measured infrared and Raman lines of 41 crystals, half of the frequencies were within 1.6% and nine in ten within 7%, soft ones worst, but no intensity was compared with a measurement."}, "notes": ["By symmetry, the optical modes are 4A1g + 5Eg, seen in Raman spectra alone; 5A2u + 6Eu, seen in infrared spectra alone; and A1u + A2g, seen in neither.", "Only a few kinds of bond are examined in naming a mode's motion, so it may also stretch others.", "The lines are at their harmonic, transverse frequencies, and a negative one is imaginary. Stability away from Γ wasn't calculated. Intensities are areas, averaged over directions and for a mole of the formula as it's written. A relative one has the largest as 100, and is null where symmetry forbids the line. Brackets give the direction of the field that is absorbed. Only the main shares of the kinetic energy are given."], "caution": "Some of these results are doubtful; see the notes after them.", "values": {"infrared_active_lines": 11, "strongest_line_cm-1": null, "as_calculated_for_the_unstable_structure": {"strongest_line_cm-1": 1086, "its_intensity_km_per_mol": 5589, "total_intensity_km_per_mol": 9982, "highest_polar_longitudinal_frequency_cm-1": 1147, "lines": [{"frequency_cm-1": -71, "symmetry": "A2g", "relative_intensity": null, "raman_active": false, "kinetic_energy": "N 100%", "motion": "turns PN₃ groups"}, {"frequency_cm-1": 43, "symmetry": "A1u", "relative_intensity": null, "raman_active": false, "kinetic_energy": "N 100%", "motion": "turns PN₃ groups"}, {"frequency_cm-1": 59, "symmetry": "A1g", "relative_intensity": null, "raman_active": true, "kinetic_energy": "Ba 99%"}, {"frequency_cm-1": 69, "symmetry": "Eu (⊥ c)", "relative_intensity": 4, "raman_active": false, "kinetic_energy": "Ba 77%, N 16%"}, {"frequency_cm-1": 71, "symmetry": "Eg", "relative_intensity": null, "raman_active": true, "kinetic_energy": "Ba 96%"}, {"frequency_cm-1": 76, "symmetry": "A2u (∥ c)", "relative_intensity": 1, "raman_active": false, "kinetic_energy": "Ba 74%, Sr 16%"}, {"frequency_cm-1": 102, "symmetry": "Eu (⊥ c)", "relative_intensity": 13, "raman_active": false, "kinetic_energy": "Ba 35%, Sr 30%, N 23%"}, {"frequency_cm-1": 141, "symmetry": "Eg", "relative_intensity": null, "raman_active": true, "kinetic_energy": "N 65%, P 32%", "motion": "shifts PN₃ groups"}, {"frequency_cm-1": 161, "symmetry": "A2u (∥ c)", "relative_intensity": 10, "raman_active": false, "kinetic_energy": "Ba 55%, N 24%, P 17%"}, {"frequency_cm-1": 167, "symmetry": "Eu (⊥ c)", "relative_intensity": 17, "raman_active": false, "kinetic_energy": "N 58%, Ba 24%"}, {"frequency_cm-1": 194, "symmetry": "Eg", "relative_intensity": null, "raman_active": true, "kinetic_energy": "N 94%", "motion": "turns PN₃ groups"}, {"frequency_cm-1": 200, "symmetry": "Eu (⊥ c)", "relative_intensity": 11, "raman_active": false, "kinetic_energy": "N 54%, Sr 40%"}, {"frequency_cm-1": 204, "symmetry": "A2u (∥ c)", "relative_intensity": 7, "raman_active": false, "kinetic_energy": "Sr 67%"}, {"frequency_cm-1": 262, "symmetry": "A1g", "relative_intensity": null, "raman_active": true, "kinetic_energy": "P 58%, N 42%", "motion": "shifts PN₃ groups"}, {"frequency_cm-1": 455, "symmetry": "A2u (∥ c)", "relative_intensity": 4, "raman_active": false, "kinetic_energy": "P 59%, N 40%", "motion": "bends PN₃ groups"}, {"frequency_cm-1": 479, "symmetry": "A1g", "relative_intensity": null, "raman_active": true, "kinetic_energy": "N 57%, P 42%", "motion": "bends PN₃ groups"}, {"frequency_cm-1": 492, "symmetry": "Eu (⊥ c)", "relative_intensity": 12, "raman_active": false, "kinetic_energy": "N 75%, P 25%", "motion": "bends PN₃ groups"}, {"frequency_cm-1": 500, "symmetry": "Eg", "relative_intensity": null, "raman_active": true, "kinetic_energy": "N 76%, P 23%", "motion": "bends PN₃ groups"}, {"frequency_cm-1": 974, "symmetry": "A2u (∥ c)", "relative_intensity": 0, "raman_active": false, "kinetic_energy": "N 100%", "motion": "stretches P–N symmetrically"}, {"frequency_cm-1": 979, "symmetry": "A1g", "relative_intensity": null, "raman_active": true, "kinetic_energy": "N 100%", "motion": "stretches P–N symmetrically"}, {"frequency_cm-1": 1086, "symmetry": "Eu (⊥ c)", "relative_intensity": 100, "raman_active": false, "kinetic_energy": "N 61%, P 39%", "motion": "stretches P–N antisymmetrically"}, {"frequency_cm-1": 1089, "symmetry": "Eg", "relative_intensity": null, "raman_active": true, "kinetic_energy": "N 62%, P 38%", "motion": "stretches P–N antisymmetrically"}]}}, "structure": {"cell": {"a": 6.107, "c": 7.198}, "sites": [["Ba", "1a", 0, 0, 0], ["Ba", "2d", "1/3", "2/3", 0.2928], ["Sr", "1b", 0, 0, 0.5], ["P", "2d", "1/3", "2/3", 0.7387], ["N", "6i", 0.1842, 0.8158, 0.7308]], "relaxed_in": "r²SCAN", "starting_structure": "a calculated one from the Alexandria database"}, "ground_state": {"method": "r²SCAN", "program": "dft", "energy_above_hull_meV_per_atom": 65, "magnetic_order": "none"}, "notes_on_the_results": {"notes": ["No line or strength counts as a value, since the structure is unstable.", "The Born charges, as means over directions and each element's atoms, are 2.75 for Ba, 2.67 for Sr, 1.79 for P and −2.42 for N. A line's dipole needn't follow from the mean Born charges, since their principal values run from 2.25 to 3.55 for Ba, from −0.72 to 3.04 for P and from −3.41 to −1.53 for N.", "An imaginary frequency means that in r²SCAN the crystal would distort along that vibration. Moving the atoms along the vibration at 71i cm⁻¹ would lower the space group to P-3.", "The remaining notes are on the crystal's structure and ground state.", "At its size, the gap in r²SCAN is typically 20 to 40% too narrow, by our tests, and can be under half the real one."]}, "run_times": {"this_property": ["r²SCAN DFPT Γ-point phonons, permittivity and Born charges with their ground state (12 atoms, 5×5×5 k-mesh, further k-points of its own for the field's response): 25 s on 16 vCPUs (AMD EPYC)."]}}